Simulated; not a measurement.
{"formula": "PrAs2", "space_group": "P2_1/c", "property": "orbital make-up of the electronic states", "method": {"name": "r²SCAN, with Löwdin's projections of the states", "program": "our DFT code", "known_error": "In our tests on 61 crystals, our DFT code and VASP agreed within 0.05 eV on a centre and 1 point on a share nine times in ten, but another choice of orbitals often changes a share by 10 to 60% of itself, and typically moves a centre by 0.1 eV, or by 0.3 for an early metal's d and 0.7 for a metal's p."}, "notes": ["Our DFT code projects the states on free atoms' orbitals, made orthogonal by Löwdin's method, and our own script averages over energy, so counts and shares are approximate.", "A shell's centre is the mean energy of the middle 80% of its filled states, over all its element's atoms, and its marks are the means around their 10% and 90% points. Its count includes its share of the bonds, so a formally empty shell has one too.", "Energies are from the valence-band top, and states are counted down to −17 eV. A shell may have gaps between its marks, so its centre is a mean and needn't be a level. Weight in a distant band can pull a mark far out, and the centre too.", "The shares of the highest filled and the lowest empty state are means over any states that are degenerate with them. Those within 0.3 eV can differ, since a flatter band nearby can outweigh that state.", "The rest of the states lies in shells that aren't named, such as most elements' outer s, or in no orbital, as between the atoms. Most metals' empty p shells aren't projected on, so their neighbours' counts and shares take in part of that weight.", "The d shell of Pr is wide enough to take in part of the neighbours' states, so its weight in the filled states can be too high.", "The remaining notes are on the crystal's structure and ground state.", "Pr is calculated as trivalent, with its 4f electrons held in the core, so their moment and levels are left out. Its PAW file is pslibrary's, regenerated with an added f projector that was set by agreement with VASP."], "caution": "The crystal's structure or ground state is in some doubt; see the notes after the results.", "values": {"filled_shells": {"Pr 5d": {"electrons_per_atom": 2.1, "centre_eV": null, "lower_mark_eV": null, "upper_mark_eV": -0.9}, "As 4s": {"electrons_per_atom": 1.6, "centre_eV": -10.67, "lower_mark_eV": -12.9, "upper_mark_eV": -6.8}, "As 4p": {"electrons_per_atom": 3.5, "centre_eV": -2.8, "lower_mark_eV": -6.0, "upper_mark_eV": -1.0}}, "shares_within_0.3_eV_of_the_valence_band_top_percent": {"As 4p": 71, "Pr 5d": 21, "As 4s": 5, "the rest": 3}, "shares_within_0.3_eV_of_the_conduction_band_bottom_percent": {"Pr 5d": 62, "As 4p": 32, "As 4s": 2, "the rest": 4}, "shares_of_the_highest_filled_state_percent": {"As 4p": 68, "Pr 5d": 25, "As 4s": 5, "the rest": 2}, "shares_of_the_lowest_empty_state_percent": {"Pr 5d": 66, "As 4p": 29, "As 4s": 1, "the rest": 4}}, "structure": {"cell": {"a": 4.181, "b": 6.936, "c": 10.625, "beta": 106.41}, "sites": [["Pr", "4e", 0.0872, 0.1889, 0.3584], ["As", "4e", 0.2808, 0.6229, 0.4516], ["As", "4e", 0.4638, 0.146, 0.6682]], "relaxed_in": "r²SCAN", "starting_structure": "a calculated one from the Materials Project"}, "ground_state": {"method": "r²SCAN", "program": "our DFT code", "energy_above_hull_meV_per_atom": 15, "magnetic_order_without_4f_moments": "none"}, "notes_on_the_results": {"notes": ["Part of Pr 5d lies far down, among the s bands, which pull its lower mark down to −9.3 eV, and can pull its centre too, which comes out at −2.82 eV, so neither is given as a value.", "The remaining notes are on the crystal's structure and ground state.", "Learned potentials relaxed some other structures of this formula and put them higher, and DFT didn't calculate them, so one may still be lower.", "In r²SCAN, a gap as narrow as this crystal's is often half the real one, or less."]}, "run_times": {"this_property": ["Our DFT code, r²SCAN single point with density of states (12 atoms, 105 k-points, 672-point k-mesh for the density of states): 41 s on 16 vCPUs (AMD EPYC)."]}}